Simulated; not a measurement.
{"formula": "Cu2GaAlO4", "space_group": "P-3m1", "property": "point defect", "of": {"defect": "N on O's site", "site": ["O", "2d", "1/3", "2/3", 0.0905]}, "method": {"name": "HSE06 supercell at one k-point, with the atoms held where r²SCAN left them after a search in PBEsol, and corrected for its size", "program": "VASP 6.6.1, with our DFT code for the band gap and the permittivities, and pydefect 0.10.1 for the correction", "known_error": "Only two deep acceptors' levels were checked, which were 0.06 and 0.13 eV deeper than measured; it binds localised holes less deeply than our study in r²SCAN, by up to 2 eV in the widest gaps."}, "notes": ["Charges from +1 to −1 were calculated, in a supercell of 96 atoms whose images lie 10.1 Å apart. There, at one mean-value k-point, away from Γ, VASP relaxed nine defect structures with PBEsol, and then, with r²SCAN, the best at each charge that the defect held. A relaxation stops, often at its first step in the second functional, once it is predicted to gain under 4 meV more in the first or 8 meV in the second, and that gain is counted. One that runs out of steps may have up to 50 meV left. The size correction (after Kumagai and Oba) uses a static permittivity of 6.8 to 10.7 by axis. Of two sites it is on the one that is lowest at a charge of −1, by 0.52 eV in PBEsol. Its other charges were started only there, and on another site its levels may differ.", "Only the nearest neighbours are listed, so longer bonds may be left out.", "The remaining notes are on the crystal's structure and ground state.", "r²SCAN binds monovalent Cu in oxides too weakly against divalent Cu and the metal, by about 0.1 eV for each Cu atom in our test against measurement. So it makes Cu₂O unstable against CuO and Cu, though the real one is stable.", "r²SCAN puts Cu's and Ag's filled d levels too high, so such a compound's gap is typically 0.8 to 1.5 eV too narrow, and can close."], "caution": "Some of these results are doubtful; see the notes after them.", "values": {"host_band_gap_eV": 2.89, "stable_charges": [0, -1], "further_charges_may_be_stable": true, "transition_levels": [{"charges": "0/-1", "above_valence_band_eV": 0.65, "below_conduction_band_eV": 2.24}]}, "structure": {"cell": {"a": 2.905, "c": 11.375}, "sites": [["Cu", "2d", "1/3", "2/3", 0.2534], ["Ga", "1a", 0, 0, 0], ["Al", "1b", 0, 0, 0.5], ["O", "2d", "1/3", "2/3", 0.0905], ["O", "2d", "1/3", "2/3", 0.4167]], "relaxed_in": "r²SCAN", "starting_structure": "a calculated one from the Open Quantum Materials Database"}, "ground_state": {"method": "r²SCAN", "program": "our DFT code", "energy_above_hull_meV_per_atom": 10, "magnetic_order": "none"}, "notes_on_the_results": {"notes": ["VASP then ran HSE06 on three of the defect's structures and on the perfect cell, with the atoms held. Those are the states that were stable in r²SCAN or might become so, and the hybrid hasn't tested any other charge. The valence-band top is the perfect cell's highest level, moved by r²SCAN's step from its k-point to the true top, and the gap of 2.9 eV is HSE06's by our DFT code.", "As the Fermi level rises through the gap, the defect's charge goes from 0 to −1. (0/−1) lies 0.65 eV above the valence-band top and 2.24 eV below the conduction-band bottom. No positive state was found to be stable in the gap (but no starting structure put a second hole into the first one's distortion).", "Counting from the valence-band top, the study from r²SCAN's energies, in the same gap, has (0/−1) at 0.70 eV. That study's energy at a charge of 0 isn't plain r²SCAN's, whose self-interaction tends to spread a carrier. The trapped hole's energy is taken from its orbital, as calculated in the same structure without that carrier.", "At a charge of −1, it has 1 Cu at 1.81 Å and 3 Ga at 1.92 Å, where O had 1 Cu at 1.85 Å and 3 Ga at 1.97 Å. At a charge of 0, with one unpaired electron and 35% of the atoms' spin on one Cu, it has 1 Cu at 1.80 Å and 3 Ga at 1.93 Å, where O had 1 Cu at 1.85 Å and 3 Ga at 1.97 Å.", "With self-interaction taken out, the study in r²SCAN traps a hole 0.70 eV from the valence-band top, at a charge of 0. Methods can differ by half an eV or more on such a carrier, even on one structure.", "HSE06 often makes so wide a gap too narrow, by a few tenths of an eV or, in the widest, by over 2 eV, so levels may lie further from one edge or both than is given, and one just inside the true gap may be missed."]}, "run_times": {"this_property": ["Our DFT code, r²SCAN single point (8 atoms, 128 k-points): 5 s on 4 vCPUs (AMD EPYC).", "Our DFT code, HSE06 single point with band energies (8 atoms, 128 k-points, bands at 3 k-points): 24 s on 16 vCPUs (AMD EPYC).", "Our DFT code, r²SCAN single point with band energies (8 atoms, 300 k-points, bands at 4 k-points): 7 s on 4 vCPUs (AMD EPYC).", "Our DFT code, r²SCAN DFPT Γ-point phonons, permittivity and Born charges with their ground state (8 atoms, 225 k-points, further k-points of its own for the field's response): 20 s on 16 vCPUs (AMD EPYC).", "pydefect, finite-size charge corrections, 13 runs: 2 to 3 s each on 4 vCPUs (AMD EPYC), summing to 37 s.", "Its runs, timed or not, include those on the perfect crystal, and the semilocal search for the defect's structures."]}}